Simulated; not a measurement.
{"formula": "MgAl2Se4", "space_group": "R-3m", "property": "point defect", "of": {"defect": "F on Se's site", "site": ["Se", "6c", 0, 0, 0.2962]}, "method": {"name": "r²SCAN+rVV10 supercell at one k-point, searched from several starting structures in PBEsol, corrected for its size, and set against HSE06's band edges", "program": "VASP 6.6.1, with our DFT code for the band edges and the permittivity, and pydefect 0.10.1 for the correction", "known_error": "Twenty donors' levels were 0.15 eV from measured ones on average, but the seven deeper than 0.1 eV were 0.4 off and the worst 1.4; formation energies were 0.5 eV off for Schottky and Frenkel pairs, nearly all in halides, and a like calculation of neutral oxygen vacancies was 0.8 eV off."}, "notes": ["Charges from +1 to −1 were calculated, in a supercell of 49 atoms whose images lie 10.3 Å apart. There, at one mean-value k-point, away from Γ, VASP relaxed twelve defect structures with PBEsol, and then, with r²SCAN+rVV10, the best at each charge that the defect held. A relaxation stops, often at its first step in the second functional, once it is predicted to gain under 4 meV more in the first or 8 meV in the second, and that gain is counted. One that runs out of steps may have up to 50 meV left. The size correction (after Kumagai and Oba) uses a static permittivity of 6.4 to 9.0 by axis. Of two sites it is on the one that is lowest at a charge of +1, by 1.10 eV in PBEsol. Its other charges were started only there, and on another site its levels may differ.", "Only the nearest neighbours are listed, so longer bonds may be left out.", "The remaining notes are on the crystal's structure and ground state.", "The gap in r²SCAN+rVV10 is typically 20 to 30% too narrow, by our tests."], "caution": "Some of these results are doubtful; see the notes after them.", "structure": {"cell": {"a": 3.875, "c": 38.693}, "sites": [["Mg", "3a", 0, 0, 0], ["Al", "6c", 0, 0, 0.2372], ["Se", "6c", 0, 0, 0.1234], ["Se", "6c", 0, 0, 0.2962]], "relaxed_in": "r²SCAN+rVV10", "starting_structure": "a calculated one from the Materials Project"}, "values": {"host_band_gap_eV": 2.08, "stable_charges": null, "transition_levels": [{"charges": "+1/0", "above_valence_band_eV": null, "below_conduction_band_eV": null}, {"charges": "0/-1", "above_valence_band_eV": null, "below_conduction_band_eV": null}], "formation_energy_with_fermi_level_at_valence_band_top_eV": {"+1": -0.45, "0": null, "-1": 3.29}, "formation_energy_with_fermi_level_in_mid_gap_eV": null, "growth_for_these_energies": {"favours_the_defect": "most", "chemical_potentials_from_elements_at_0_K_eV": {"F": -5.21, "Se": -1.66}, "in_equilibrium_with": ["elemental Al", "solid Al₂Se₃ (structure by analogy)", "solid AlF₃ from the Materials Project"]}, "unpaired_electrons": {"+1": 0, "0": 1, "-1": 0}}, "ground_state": {"method": "r²SCAN+rVV10", "program": "our DFT code", "energy_above_hull_meV_per_atom": 23, "magnetic_order": "none"}, "notes_on_the_results": {"notes": ["Aligned by the mean electrostatic potential, HSE06's valence-band top lies 0.32 eV below r²SCAN+rVV10's, and its conduction-band bottom 0.03 eV above r²SCAN+rVV10's, whose gap is 1.73 eV with the supercell's settings. Unless it is said below, a deep level stays put while those edges move, so its depth changes by that edge's shift.", "At a charge of +1, it has 1 Al at 1.70 Å, where Se had 1 Al at 2.29 Å and 3 Mg at 2.66 Å (of which 3 Mg are now 3.00 to 3.23 Å away), and lies 0.5 Å off the site. At a charge of −1, it has 3 Mg at 2.06 Å, where Se had 1 Al at 2.29 Å and 3 Mg at 2.66 Å (of which 1 Al is now 2.82 Å away), and lies 1.0 Å off the site. At a charge of 0 the defect has the localised electron. 36% of its orbital is on one Al, with 42% in all on three Se and 8% on one F nearby. The Al's bond to F, of 1.70 Å, lengthens by 0.10 Å, and its 3 bonds to Se, of 2.45 Å, lengthen by between 0.16 and 0.36 Å. The Al moves 0.38 Å relative to those neighbours.", "These energies put the crystal 3 meV per atom above its competing phases of other formulas, which is within the functional's error, so it is taken as level with them, which narrows the chemical potentials' range or fixes them.", "The following capture's numbers are only for information, and aren't settled, since the energy of one of its two charges isn't. At a charge of 0 the defect can capture a hole from the valence-band top, which frees 1.80 eV. The atoms then move, by 5.1 amu^½ Å in mass-weighted distance, and give 1.27 eV to phonons, so the emission peaks at 0.53 eV. Of that relaxation, 0.18 eV is the correction for the cell's size, mostly for the ions' polarisation beyond it. The motion and its forces are only those within the cell. By the forces that set off that motion, the phonons' mean energy is 26 meV, and so the Huang–Rhys factor is 48. That makes the band 0.43 eV wide at half its height in the cold, and 0.63 eV at 300 K. The two states' parabolas cross 0.06 eV up, which is the classical barrier to capture without light. Any error in HSE06's gap passes into these energies.", "At a charge of 0 the electron is loosely trapped. In our tests such ones came out up to 1.1 eV deeper than in HSE06, so that charge's energy and levels aren't settled. That charge may be the lowest in mid-gap, so the energy there isn't settled.", "These numbers aren't settled, and are only for information. The charges that came out stable are +1, 0 and −1. With the Fermi level at the valence-band top, the formation energy came out at 1.35 eV at a charge of 0. A localised carrier's energy is from an orbital of the distorted cell without it, and moves with its band edge from r²SCAN to HSE06. Counted from the valence-band top, the runs put the level (+1/0) at 1.80 eV and the level (0/−1) at 1.94 eV. In mid-gap the formation energy came out at 0.59 eV.", "F₂ is taken as no richer than at 1000 K and 1 bar, and all else is at 0 K. With the Fermi level less than 0.45 eV above the valence-band top its energy is below zero, so it would form until it had pushed the Fermi level back.", "The remaining notes are on the crystal's structure and ground state.", "The crystal lies 23 meV per atom above another structure of this formula, one built by analogy with a form of ZnAl₂Se₄, in space group I-4."]}, "run_times": {"this_property": ["Our DFT code, r²SCAN single point, 2 runs (7 atoms): 10 s (256 k-points) and 11 s (64 k-points) on 4 vCPUs.", "Our DFT code, r²SCAN single point with band energies, 3 runs (7 atoms): from 6 s (128 k-points, bands at 4 k-points) to 9 s (64 k-points, bands at 59 k-points) on 4 vCPUs, summing to 23 s.", "Our DFT code, HSE06 single point with band energies (7 atoms, 64 k-points, bands at 2 k-points): 21 s on 16 vCPUs (AMD EPYC).", "Our DFT code, r²SCAN DFPT Γ-point phonons, permittivity and Born charges with their ground state (7 atoms, 98 k-points, 392-point k-mesh for the density and further k-points of its own for the field's response): 3.4 min on 4 vCPUs (Intel Xeon Platinum 8259CL).", "pydefect, finite-size charge corrections, 14 runs: 2 to 3 s each on 4 vCPUs, summing to 35 s.", "Its runs, timed or not, include those on the perfect crystal, and any on an element, but not those behind its hull of competing phases."]}}